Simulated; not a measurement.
{"formula": "C11H15Cl2NO6", "space_group": "P-1", "property": "effective masses", "method": {"name": "r²SCAN+rVV10 without spin–orbit coupling or phonons, as the bare bands' conductivity masses, averaged over each edge's carriers at 300 K", "program": "The DFT code and BoltzTraP2 26.3.1"}, "notes": ["A carrier's mass is the harmonic mean over directions.", "The distance to the next band is the least at one k-point, among the states within 0.1 eV of the edge.", "A density-of-states mass gives the effective density of states at 300 K, and can lie under the conductivity mass where a band isn't parabolic.", "Values are capped at 50 mₑ. A heavier mass is only rough, and the interpolation's noise can make it far too light.", "Coordinates of k are in the reciprocal axes of the conventional cell."], "caution": "The crystal's structure or ground state is in some doubt; see the notes after the results.", "values": {"electron_mass_mₑ": "over 50", "electron_masses_by_direction_mₑ": {"at 15° from [01−1]": "over 50", "at 18° from [111]": "over 50", "at 15° from [1−1−1]": "over 50"}, "electron_density_of_states_mass_mₑ": 27, "effective_density_of_conduction_states_at_300_K_per_cm3": 3.4e+21, "conduction_bottom_at": "zone-boundary point k = (0.5, 0, 0)", "distance_to_the_next_conduction_band_eV": 0.0, "hole_mass_mₑ": 5.7, "hole_masses_by_direction_mₑ": {"at 3° from a": 2.2, "at 21° from [111]": 18, "at 9° from [01−1]": "over 50"}, "hole_density_of_states_mass_mₑ": 6.1, "effective_density_of_valence_states_at_300_K_per_cm3": 3.8e+20, "valence_top_at": "zone-boundary point k = (0.5, 0, 0)", "distance_to_the_next_valence_band_eV": 0.05}, "structure": {"cell": {"a": 8.997, "b": 9.291, "c": 9.863, "alpha": 109.26, "beta": 106.96, "gamma": 110.44}, "sites": [["C", "2i", 0.0129, 0.1466, 0.2339], ["C", "2i", 0.205, 0.7593, 0.2309], ["C", "2i", 0.2617, 0.672, 0.302], ["C", "2i", 0.296, 0.5809, 0.7245], ["C", "2i", 0.2991, 0.6893, 0.8794], ["C", "2i", 0.3291, 0.9116, 0.2381], ["C", "2i", 0.3907, 0.3297, 0.1094], ["C", "2i", 0.4055, 0.2284, 0.9636], ["C", "2i", 0.4204, 0.1267, 0.609], ["C", "2i", 0.4567, 0.7275, 0.3859], ["C", "2i", 0.4694, 0.0263, 0.6741], ["H", "2i", 0.0149, 0.0232, 0.1947], ["H", "2i", 0.0532, 0.8447, 0.8727], ["H", "2i", 0.0596, 0.848, 0.6943], ["H", "2i", 0.1666, 0.6329, 0.8712], ["H", "2i", 0.2013, 0.4653, 0.3326], ["H", "2i", 0.2126, 0.5855, 0.6225], ["H", "2i", 0.2685, 0.2783, 0.4063], ["H", "2i", 0.2501, 0.4452, 0.6995], ["H", "2i", 0.2576, 0.2643, 0.098], ["H", "2i", 0.3425, 0.8242, 0.9002], ["H", "2i", 0.3202, 0.2256, 0.8572], ["H", "2i", 0.3624, 0.0925, 0.9397], ["H", "2i", 0.4255, 0.4623, 0.1289], ["H", "2i", 0.4864, 0.5787, 0.6447], ["H", "2i", 0.4768, 0.2206, 0.2477], ["O", "2i", 0.1479, 0.5347, 0.2975], ["O", "2i", 0.1915, 0.2911, 0.3233], ["O", "2i", 0.2866, 0.9964, 0.1774], ["O", "2i", 0.3653, 0.8929, 0.668], ["O", "2i", 0.4164, 0.6911, 0.0139], ["O", "2i", 0.4948, 0.6365, 0.4456], ["N", "2i", 0.4817, 0.6557, 0.7439], ["Cl", "2i", 0.0204, 0.3153, 0.8723], ["Cl", "2i", 0.1974, 0.0695, 0.524]], "relaxed_in": "r²SCAN+rVV10", "starting_structure": "a measured one from the Crystallography Open Database"}, "ground_state": {"method": "r²SCAN+rVV10", "program": "dft", "energy_above_hull_meV_per_atom": 274, "magnetic_order": "none"}, "notes_on_the_results": {"notes": ["Electrons, whose edge lies at the zone-boundary point k = (0.5, 0, 0): 120 mₑ at 15° from [01−1], 240 at 18° from [111] and 440 at 15° from [1−1−1], with a harmonic mean of 210. Their density-of-states mass, with all bands and valleys, is 26.6 mₑ. At the edge's own wavevector, the next band lies 0.03 eV higher. Among the states within 0.1 eV of the edge, that vertical distance falls to zero.", "Holes, whose edge lies at the zone-boundary point k = (0.5, 0, 0): 2.16 mₑ at 3° from a, 18.3 at 21° from [111] and 78 at 9° from [01−1], with a harmonic mean of 5.65. Their density-of-states mass, with all bands and valleys, is 6.09 mₑ. At the edge's own wavevector, the next band lies 0.18 eV lower. Among the states within 0.1 eV of the edge, that vertical distance falls to about 0.05 eV.", "The remaining notes are on the crystal's structure and ground state.", "In our tests on crystals of molecules, so narrow a gap in r²SCAN+rVV10 was typically 25 to 40% narrower than HSE06's, which may itself be too narrow."], "on_the_method": {"known_error": "We have no test on crystals of molecules or on bands as narrow as its electrons' and holes', whose masses depend strongly on the functional, and whose real carriers often hop as small polarons."}}, "run_times": {"this_property": ["r²SCAN+rVV10 single point with band energies, 5 runs (70 atoms, 18 k-points): from 15 s (bands at 1 k-point) to 1.9 min (bands at 320 k-points) on 16 vCPUs, summing to 5.1 min.", "BoltzTraP2, band interpolation and Boltzmann transport (70 atoms, 4 bands, 307 irreducible k-points): 3 s on 4 vCPUs (Intel Xeon).", "Together these used 82 vCPU-minutes."]}}